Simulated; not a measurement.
{"defect": "Ga in place of Hf", "place": "1.5 Å into the amorphous HfO₂ from interface 2, amorphous InGa₃Zn₂O₈ over amorphous HfO₂", "stack": "amorphous HfO₂ on amorphous InGa₃Zn₂O₈", "series": ["Ga on the Hf site of amorphous HfO₂ in a stack of amorphous HfO₂ on amorphous InGa₃Zn₂O₈, by its depth at interface 2, amorphous InGa₃Zn₂O₈ over amorphous HfO₂"], "model": "The clean cell has 260 atoms and is 11.0 × 11.0 Å in the plane. It repeats 14 Å of amorphous InGa₃Zn₂O₈ and 12 Å of amorphous HfO₂, with no vacuum. The periodic stack has 14 Å of amorphous InGa₃Zn₂O₈ and 12 Å of amorphous HfO₂, with two abrupt interfaces and no hydrogen. Both glasses were melted and quenched together, with walls to keep their cations from mixing, on the learned potential NEP89, and then annealed on the learned potential PET-MAD, while a restraint kept the layers from polarising along the normal. This one was chosen from 8 that r²SCAN relaxed, by their energies, gaps, built-in fields and odd coordinations. It was quenched as InGaZnO₄, and Ga then replaced half of the In, evenly in depth and on the sites with fewer neighbours. r²SCAN aged it by keeping whichever of 601 local disturbances lowered it, and relaxed its atoms and its period at a fixed area. The glass rearranged on that replacement, with atoms moving by up to 2.3 Å, so a site may have other neighbours than in the InGaZnO₄ stack. It is one model of many possible local structures.", "method": "Plane-wave PAW DFT in our DFT code, with waves that fade out about a cutoff of 510 eV and end at 561, the one k-point (¼, ¼, ¼) and 0.01 eV of Gaussian smearing. The meta-GGA r²SCAN and the screened hybrid HSE06 each relaxed all the atoms, at a fixed lattice. The learned potential PET-MAD, which knows no charge, relaxed 78 starts near this site and proposed 21 forms. Rough neutral single points, and then the relaxed states' orbitals, suggested which charges could be stable with the Fermi level between about -0.2 and 4.5 eV on HSE06's scale below. No charge past ±4 was tried, nor past ±2 in a cell that differs from the clean one only by an O atom or an added H. r²SCAN relaxed the likeliest forms, and some that were built by rule, with the charge +1, 0 or −1. In each charge that it held, it also relaxed any new form among the lowest two that another learned potential found from those forms and 32 or more distortions. That search had two rounds, whose starts and forms are counted together, repeats included. The second had more and other distortions, and handed up to twice as many forms to r²SCAN. HSE06 relaxed the lowest of them and further starts, with the charge +1, 0 or −1. Each charge's lowest state was then solved again, in every functional, with a free spin and a search for lower electronic states. A charge counts only if it stays at the defect. Its periodic images are removed by this study's own solution of Komsa and Pasquarello's model, with a Gaussian charge and a fitted dipole between layers of calculated permittivity, lined up at the far atoms. As a check, HSE06 relaxed each state again in a cell of twice the area, without that search. A layer's band edges are calculated apart, in the same functional on a k-mesh, and lined up by the potential at its inner atoms. They are the bulk material's, and lack a thin layer's confinement, though a monolayer's are those of the lone sheet. A crystal's have r²SCAN's shift from spin–orbit coupling, which nothing else has, and a glass's lie in the tails of its bands. No energy has vibrations or temperature.", "known_errors": "Against 10 measured levels of dangling bonds at Si and SiC under SiO₂, HSE06 was 0.58 eV off on average (28% of the gap). That failed our check, as it did no better between like cases than predicting no change. On Si its +1/0 levels were on average 0.31 eV too low (28%), and its 0/−1 levels 0.13 eV too high (12%). On SiC those of a C adatom over a second-layer C, which may not be the measured centre, were 2.01 eV too high (62%). Against 46 measured levels of main-group defects in bulk crystals, placed in the middle of such stacks' channels, HSE06 gave a value for 43, and was 0.13 eV off on average (7% of the gap). That missed our marks, but beat predicting no change between like cases. Against 24 measured levels of transition metals placed likewise, HSE06 was 0.18 eV off on average (13% of the gap). That passed our check. Against 9 measured levels in insulators, which are less surely assigned, HSE06 gave a value for 7, and was 0.54 eV off on average (8% of the insulator's calculated gap), mostly too low. That missed our marks, but beat predicting no change between like cases. Against 36 measured valence offsets at insulators, HSE06 was 0.73 eV off on average (36% of their size), mostly too low. That missed our marks, but beat predicting no change between like cases. HSE06's isotropic hyperfine couplings were a median of 22% from 9 measured ones. That missed our marks, but beat predicting no change between like cases. A 4×4 k-mesh moved r²SCAN's formation energies of seven defects by up to 0.03 eV (about 1%) in a stack on Si that is 12 Å wide, and a Si vacancy's by 0.18 eV (about 5%) in one of 11 Å. The search for forms had one round unless the method says two, and it can miss a lower one, above all in a glass. After one round, a harder search put some charge over 0.1 eV lower in r²SCAN in 18 of 70 random defects, by 0.55 eV on average (19% of those formation energies) and up to 1.3. After two, a third round did so in 8 of 50 others, by 0.47 eV on average (23% of those formation energies) and up to 1.0. A state with fewer than two unpaired electrons had our DFT code's light search for lower electronic states, and its standard one lowered none of 180 such states. In 139 defects, VASP's r²SCAN levels on the same structures differed by 0.02 eV on average (0.8% of the first layer's HSE06 gap).", "notes": ["In charge 0 the atoms ended in different forms in HSE06 and r²SCAN, so part of their difference is one of structure.", "In HSE06's charge 0 the stack has rebonded well beyond the defect, and an atom over 5 Å away has moved by over 1 Å. Its energy and levels include that rearrangement.", "In HSE06's charge +1 the stack's own anions have bonded to each other (O61–O207), which takes two holes. A level that makes such a bond may be the stack's own, and the search reaches it beside only some defects.", "The defect may have further levels in its own layer's wider gap, since a charge whose orbital lies in the bands of amorphous InGa₃Zn₂O₈ can't be kept on it here.", "In HSE06 the valence band of amorphous HfO₂ reaches into the gap of amorphous InGa₃Zn₂O₈, to 0.08 eV, so a level or a Fermi level under that lies in that band."], "conventions": "Edges, levels and orbitals count from each functional's own valence edge of amorphous InGa₃Zn₂O₈, where that layer comes nearest to the defect. A formation energy has the Fermi level there, and exchanges atoms with α-Ga and hcp Hf. A solid element has its r²SCAN structure, a dense k-mesh, and no spin unless it's Cr, Mn, Fe, Co or Ni. A hybrid's energy for a metal is a doubtful zero, as the program often warned there of an unstable state, and its search lowered Co and Ni by 0.1 to 0.3 eV an atom. Atoms keep their numbers in the clean stack. The near atoms' places count from the defect's centre, with z across the layers. Each is at its periodic image nearest that, so a bond may cross the cell's edge. An IAO charge is an atom's charge in our DFT code's intrinsic atomic orbitals. A distortion includes any shift of whole layers against each other, which so small a cell can exaggerate.", "the_site_in_the_clean_stack_in_HSE06": {"atoms": [{"atom": "Hf149", "bonds_angstrom": ["O 2.039", "O 2.060", "O 2.070", "O 2.096", "O 2.116", "O 2.210"], "iao_charge": 1.55}]}, "band_edges_eV": {"HSE06": {"amorphous InGa₃Zn₂O₈": {"valence": 0.0, "conduction": 2.86}, "amorphous HfO₂": {"valence": 0.08, "conduction": 5.63}}, "HISS": {"amorphous InGa₃Zn₂O₈": {"valence": 0.0, "conduction": 3.81}, "amorphous HfO₂": {"valence": 0.14, "conduction": 6.5}}, "TASK": {"amorphous InGa₃Zn₂O₈": {"valence": 0.0, "conduction": 2.71}, "amorphous HfO₂": {"valence": -0.08, "conduction": 5.24}}, "r²SCAN": {"amorphous InGa₃Zn₂O₈": {"valence": 0.0, "conduction": 1.71}, "amorphous HfO₂": {"valence": -0.06, "conduction": 4.38}}}, "lowest held charges as the Fermi level rises through the gap of amorphous InGa₃Zn₂O₈": {"HSE06": ["+1", "−1"], "HISS": ["+1", "−1"], "TASK": ["+1", "0", "−1"], "r²SCAN": ["+1", "0", "−1"]}, "charge_transition_levels": [{"charges": "+1/0", "eV": {"HSE06": 1.41, "HISS": 1.92, "TASK": 0.07, "r²SCAN": 0.31}, "against amorphous InGa₃Zn₂O₈": {"in the gap": ["HSE06", "HISS", "TASK", "r²SCAN"]}, "in_HSE06": {"both_charges_can_be_the_lowest": false, "mass_weighted_distortion_angstrom_root_u": 18.4, "note": "The two charges differ in their bonds, so the distortion and any relaxation energy include that rebonding, which may have a barrier.", "from the edges of amorphous InGa₃Zn₂O₈, eV": {"over_valence": 1.41, "under_conduction": 1.45}, "from the edges of amorphous HfO₂, eV": {"over_valence": 1.34, "under_conduction": 4.22}, "eV in a cell of twice the area": 1.47}}, {"charges": "+1/−1", "eV": {"HSE06": 1.33, "HISS": 1.85, "TASK": 0.27, "r²SCAN": 0.36}, "against amorphous InGa₃Zn₂O₈": {"in the gap": ["HSE06", "HISS", "TASK", "r²SCAN"]}, "in_HSE06": {"both_charges_can_be_the_lowest": true, "note": "The two charges differ in their bonds, so the distortion and any relaxation energy include that rebonding, which may have a barrier.", "from the edges of amorphous InGa₃Zn₂O₈, eV": {"over_valence": 1.33, "under_conduction": 1.53}, "from the edges of amorphous HfO₂, eV": {"over_valence": 1.26, "under_conduction": 4.3}, "eV in a cell of twice the area": 1.33}}, {"charges": "0/−1", "eV": {"HSE06": 1.25, "HISS": 1.78, "TASK": 0.47, "r²SCAN": 0.4}, "against amorphous InGa₃Zn₂O₈": {"in the gap": ["HSE06", "HISS", "TASK", "r²SCAN"]}, "in_HSE06": {"both_charges_can_be_the_lowest": false, "mass_weighted_distortion_angstrom_root_u": 16.2, "note": "The two charges differ in their bonds, so the distortion and any relaxation energy include that rebonding, which may have a barrier.", "note_on_the_distortion": "Its largest move is O184's, about 7 Å from the defect, and may be a rearrangement of the stack's own. The atoms within 5 Å of the defect give 11.1 Å√u.", "from the edges of amorphous InGa₃Zn₂O₈, eV": {"over_valence": 1.25, "under_conduction": 1.61}, "from the edges of amorphous HfO₂, eV": {"over_valence": 1.18, "under_conduction": 4.38}, "at the fixed atoms of charge 0": {"vertical_level_eV": 2.91, "relaxation_energy_eV": 1.66}, "eV in a cell of twice the area": 1.19}}], "U = E(q+1) + E(q−1) − 2E(q), in eV, by q": {"0": {"HSE06": -0.16, "HISS": -0.14, "TASK": 0.39, "r²SCAN": 0.09}}, "charge_states": [{"charge": "+1", "formation_energy_eV": {"HSE06": 5.56, "HISS": 5.43, "r²SCAN": 6.71}, "in_HSE06": {"net_spin_moment_mu_B": 0, "atoms": [{"atom": "Ga261", "bonds_angstrom": {"O244": 1.913, "O256": 1.92, "O183": 1.95, "O108": 1.962, "O238": 1.984}, "iao_charge": 1.04}, {"atom": "Ga27", "bonds_angstrom": {"O81": 1.86, "O181": 1.873, "O75": 1.883, "O240": 1.906}, "bond_angles_degrees": [83.6, 95.2, 101.0, 112.3, 128.7, 130.7], "iao_charge": 1.06, "iao_charge_in_the_clean_stack": 1.04}, {"atom": "O61", "bonds_angstrom": {"O207": 1.456, "Hf150": 2.058}, "bond_angles_degrees": [101.3], "iao_charge": -0.43, "iao_charge_in_the_clean_stack": -0.79}, {"atom": "In39", "bonds_angstrom": {"O102": 2.081, "O225": 2.096, "O125": 2.111, "O70": 2.157, "O181": 2.237}, "iao_charge": 1.17, "iao_charge_in_the_clean_stack": 1.18}, {"atom": "O67", "bonds_angstrom": {"Hf152": 1.967, "Zn53": 1.989, "Hf141": 2.168}, "bond_angles_degrees": [93.7, 121.1, 139.9], "iao_charge": -0.91, "iao_charge_in_the_clean_stack": -0.92}, {"atom": "Hf145", "bonds_angstrom": {"O184": 1.974, "O219": 2.018, "O204": 2.049, "O258": 2.136, "O224": 2.232, "O225": 2.269}, "iao_charge": 1.54, "iao_charge_in_the_clean_stack": 1.54}], "new_bonds_angstrom": {"O61–O207": 1.46, "O108–Ga261": 1.96, "O183–Ga261": 1.95, "O238–Ga261": 1.98, "O244–Ga261": 1.91, "O256–Ga261": 1.92}, "broken_bonds_angstrom": {"Ga27–O61": 2.6, "In39–O61": 3.0, "O67–Hf145": 3.15}, "largest_move_of_a_host_atom_angstrom": {"within 5 Å": 0.76, "beyond": 0.29}, "included_correction_for_periodic_images_eV": 0.01, "near_atoms_angstrom": {"Ga261": [0.87, 0.18, 0.03], "O244": [0.63, -1.68, -0.34], "O108": [-0.17, 1.79, -0.39], "O238": [0.72, 0.23, 2.01], "O183": [0.97, 0.21, -1.91], "O207": [-2.24, -0.21, 0.83], "O256": [2.72, 0.61, 0.31], "Hf150": [-2.04, 2.4, -0.01], "Hf175": [0.87, -1.68, -2.55], "Ga31": [-1.79, -1.42, 2.22], "O61": [-2.66, 1.05, 1.42], "O62": [-0.17, -2.29, 2.36], "Hf156": [0.79, 2.2, -2.46], "Zn46": [1.26, 2.09, 2.4], "O205": [-1.22, -2.31, -2.32], "Hf169": [1.05, -3.23, 0.85], "Ga35": [0.95, -0.96, 3.48], "O186": [2.68, -2.32, 1.56], "O81": [-0.33, 2.25, 3.69], "O75": [-2.52, -0.31, 3.53], "Ga27": [-2.0, 1.46, 3.9], "O258": [-2.92, 3.65, -1.43], "O225": [-3.66, 3.5, 1.07], "O125": [4.78, 1.64, 1.47], "Hf152": [-4.31, -3.42, 0.9], "Hf141": [3.7, -4.08, -1.49], "O181": [-2.96, 3.06, 3.79], "O224": [-3.2, -5.02, 0.0], "In39": [-4.84, 2.74, 2.62], "O219": [5.23, 3.01, -1.54], "O67": [4.86, -3.88, 0.33], "O240": [-2.34, 0.95, 5.7], "O204": [4.69, 4.25, 0.59], "Hf145": [-4.72, 4.5, -0.67], "Zn53": [3.78, -5.22, 1.32], "O70": [-5.15, 1.08, 3.97], "O184": [-5.38, -5.08, -1.87], "O102": [5.42, 3.98, 4.11]}}, "change of HSE06's formation energy in a cell of twice the area, eV": -0.09}, {"charge": "0", "formation_energy_eV": {"HSE06": 6.97, "HISS": 7.34, "r²SCAN": 7.02}, "in_HSE06": {"net_spin_moment_mu_B": 1, "atoms": [{"atom": "Ga261", "bonds_angstrom": {"O238": 1.906, "O207": 1.946, "O183": 1.948, "O244": 1.96, "O108": 1.997}, "iao_charge": 1.06}, {"atom": "O256", "bonds_angstrom": {"Hf155": 2.142, "Hf162": 2.142, "Zn50": 2.26}, "bond_angles_degrees": [90.1, 101.0, 127.5], "iao_charge": -0.67, "iao_charge_in_the_clean_stack": -0.81}, {"atom": "O125", "bonds_angstrom": {"Hf162": 2.076, "Zn50": 2.097, "In39": 2.2}, "bond_angles_degrees": [91.2, 109.0, 127.4], "iao_charge": -0.78, "iao_charge_in_the_clean_stack": -0.94}, {"atom": "Ga6", "bonds_angstrom": {"O203": 1.88, "O234": 1.883, "O118": 1.895, "O75": 1.992, "O240": 2.094}, "iao_charge": 1.08, "iao_charge_in_the_clean_stack": 1.07}, {"atom": "O93", "bonds_angstrom": {"In24": 2.117, "In37": 2.12, "In32": 2.221}, "bond_angles_degrees": [97.5, 97.9, 140.6], "iao_charge": -0.88, "iao_charge_in_the_clean_stack": -0.83}, {"atom": "Ga14", "bonds_angstrom": {"O188": 1.838, "O185": 1.875, "O124": 1.903, "O236": 1.912}, "bond_angles_degrees": [80.9, 95.5, 111.1, 112.7, 118.7, 126.8], "iao_charge": 1.1, "iao_charge_in_the_clean_stack": 1.1}, {"atom": "O115", "bonds_angstrom": {"Ga4": 1.862, "Ga30": 1.925, "In34": 2.138}, "bond_angles_degrees": [110.2, 113.2, 128.3], "iao_charge": -0.8, "iao_charge_in_the_clean_stack": -0.78}, {"atom": "Zn44", "bonds_angstrom": {"O110": 2.019, "O186": 2.052, "O230": 2.068, "O134": 2.204}, "bond_angles_degrees": [74.8, 79.5, 93.9, 114.3, 120.4, 150.7], "iao_charge": 1.53, "iao_charge_in_the_clean_stack": 1.52}], "new_bonds_angstrom": {"Ga10–O231": 2.02, "Ga35–O186": 2.03, "Zn50–O256": 2.26, "O67–Hf155": 2.13, "O108–Ga261": 2.0, "Hf152–O184": 2.34, "O183–Ga261": 1.95, "O207–Ga261": 1.95, "O238–Ga261": 1.91, "O244–Ga261": 1.96}, "broken_bonds_angstrom": {"Ga6–O93": 2.58, "Ga14–O115": 2.55, "Zn44–O231": 2.6, "O67–Hf141": 2.99, "O67–Hf145": 4.02, "O125–Hf155": 2.98, "Hf153–O184": 3.51}, "largest_move_of_a_host_atom_angstrom": {"within 5 Å": 0.84, "beyond": 1.32}, "hirshfeld_spins": {"O256": 0.55, "O125": 0.37}, "hyperfine_couplings_MHz": [{"atom": "O256", "isotope": "O-17", "isotropic": -44.3, "principal_values": [-234.3, 50.0, 51.5]}, {"atom": "O125", "isotope": "O-17", "isotropic": -78.5, "principal_values": [-207.7, -14.5, -13.4]}, {"atom": "In39", "isotope": "In-115", "isotropic": -13.3, "principal_values": [-29.7, -26.0, 15.8]}, {"atom": "O238", "isotope": "O-17", "isotropic": -5.4, "principal_values": [-16.4, 0.0, 0.1]}], "localised_orbitals": [{"eV": 2.63, "spin": "down", "filling": 0.0, "share_on_the_near_atoms": 0.52, "largest_shares": {"O256": 0.48, "O125": 0.32}}], "included_correction_for_periodic_images_eV": -0.07, "near_atoms_angstrom": {"Ga261": [0.0, 0.0, 0.0], "O238": [0.56, 0.25, 1.8], "O207": [-1.82, -0.57, 0.37], "O183": [0.76, 0.21, -1.78], "O244": [0.59, -1.82, -0.43], "O108": [-0.41, 1.91, -0.43], "Ga31": [-1.83, -1.5, 1.96], "Hf175": [0.84, -1.66, -2.54], "Hf150": [-2.24, 2.39, 0.22], "O256": [3.08, 0.7, 0.9], "Hf156": [0.69, 2.23, -2.32], "Zn46": [1.2, 2.04, 2.3], "O62": [-0.23, -2.38, 2.35], "Hf169": [1.01, -3.22, 0.89], "O205": [-1.28, -2.32, -2.31], "Ga35": [1.06, -1.06, 3.19], "O186": [2.3, -1.95, 1.85], "O75": [-2.53, -0.51, 3.41], "Hf155": [4.16, -1.14, 0.78], "Hf162": [3.61, 2.59, 0.03], "O234": [-0.09, -0.61, 4.65], "Zn50": [3.79, 0.99, 3.03], "O230": [4.35, -0.99, 2.91], "O125": [4.9, 1.69, 1.39], "O134": [1.61, -2.82, 4.34], "Zn44": [3.52, -2.86, 3.23], "Ga6": [-1.83, -1.13, 5.17], "O203": [-1.88, -2.93, 4.63], "In32": [-4.65, -0.98, 3.46], "In39": [-4.66, 2.68, 2.73], "O240": [-2.29, 0.88, 5.53], "O110": [3.67, -4.87, 3.3], "O93": [-4.35, -1.05, 5.65], "O118": [-1.82, -1.48, 7.03], "In37": [-4.43, 1.03, 6.02], "O236": [2.34, 0.29, 7.32], "O124": [4.46, 1.15, 6.38], "In24": [-5.45, -2.82, 6.04], "Ga14": [3.83, 1.13, 8.17], "O188": [2.85, 2.44, 9.0], "Ga4": [-3.99, 3.6, 8.32], "O185": [4.82, -0.06, 9.23], "Ga30": [-4.6, 0.87, 9.68], "O115": [-5.31, 2.58, 9.15], "In34": [4.21, 3.76, 10.13]}}, "change of HSE06's formation energy in a cell of twice the area, eV": -0.03, "higher_forms_without_the_electronic_search": {"HSE06": [{"eV_higher": 0.09, "net_spin_moment_mu_B": 1, "new_bonds_angstrom": {"O108–Ga261": 1.96, "Hf150–O207": 2.58, "O183–Ga261": 1.96, "O238–Ga261": 1.98, "O244–Ga261": 1.92, "O256–Ga261": 1.93}, "broken_bonds_angstrom": {"O67–Hf145": 3.19}}], "r²SCAN": [{"eV_higher": 0.06, "net_spin_moment_mu_B": 1, "new_bonds_angstrom": {"Ga10–O231": 2.03, "Ga35–O186": 2.05, "Zn50–O256": 2.25, "O67–Hf155": 2.15, "O108–Ga261": 1.99, "Hf152–O184": 2.35, "O183–Ga261": 1.95, "O207–Ga261": 1.96, "O238–Ga261": 1.92, "O244–Ga261": 1.95}, "broken_bonds_angstrom": {"Zn44–O231": 2.6, "O67–Hf145": 3.92, "O125–Hf155": 3.02, "Hf153–O184": 3.32}}]}}, {"charge": "−1", "formation_energy_eV": {"HSE06": 8.23, "HISS": 9.12, "r²SCAN": 7.42}, "in_HSE06": {"net_spin_moment_mu_B": 0, "atoms": [{"atom": "Ga261", "bonds_angstrom": {"O244": 1.924, "O256": 1.949, "O108": 1.954, "O183": 1.961, "O238": 1.974}, "iao_charge": 1.04}, {"atom": "O67", "bonds_angstrom": {"Hf152": 1.975, "Zn53": 1.995, "Hf141": 2.149}, "bond_angles_degrees": [93.0, 120.7, 139.2], "iao_charge": -0.92, "iao_charge_in_the_clean_stack": -0.92}, {"atom": "Hf145", "bonds_angstrom": {"O184": 2.01, "O219": 2.03, "O204": 2.06, "O225": 2.105, "O258": 2.12, "O224": 2.253}, "iao_charge": 1.54, "iao_charge_in_the_clean_stack": 1.54}], "new_bonds_angstrom": {"O108–Ga261": 1.95, "Hf150–O207": 2.51, "O183–Ga261": 1.96, "O238–Ga261": 1.97, "O244–Ga261": 1.92, "O256–Ga261": 1.95}, "broken_bonds_angstrom": {"O67–Hf145": 3.2}, "largest_move_of_a_host_atom_angstrom": {"within 5 Å": 0.51, "beyond": 0.26}, "included_correction_for_periodic_images_eV": 0.08, "near_atoms_angstrom": {"Ga261": [0.81, 0.17, 0.05], "O108": [-0.22, 1.78, -0.35], "O244": [0.66, -1.7, -0.37], "O183": [0.93, 0.22, -1.91], "O238": [0.68, 0.23, 2.02], "O207": [-2.07, -0.35, 0.47], "O256": [2.69, 0.59, 0.31], "Ga31": [-1.79, -1.32, 1.97], "Hf150": [-2.13, 2.16, 0.24], "Hf175": [0.88, -1.69, -2.54], "O62": [-0.18, -2.28, 2.35], "Hf156": [0.74, 2.21, -2.4], "Zn46": [1.2, 2.1, 2.42], "Hf169": [1.04, -3.23, 0.85], "O205": [-1.23, -2.35, -2.31], "Ga35": [0.93, -0.98, 3.46], "O186": [2.66, -2.32, 1.56], "O258": [-2.9, 3.65, -1.34], "O225": [-3.83, 3.66, 1.04], "Hf152": [-4.34, -3.44, 0.93], "Hf141": [3.7, -4.08, -1.47], "O224": [-3.21, -5.02, 0.05], "O67": [4.82, -3.85, 0.35], "O219": [5.22, 3.0, -1.58], "O204": [4.55, 4.31, 0.45], "Zn53": [3.72, -5.2, 1.32], "Hf145": [-4.73, 4.49, -0.68], "O184": [-5.37, -5.03, -1.88]}}, "change of HSE06's formation energy in a cell of twice the area, eV": -0.09, "higher_forms_without_the_electronic_search": {"HSE06": [{"eV_higher": 0.08, "net_spin_moment_mu_B": 0, "new_bonds_angstrom": {"O108–Ga261": 1.97, "O183–Ga261": 1.96, "O207–Ga261": 1.98, "O238–Ga261": 1.98, "O244–Ga261": 1.94}, "broken_bonds_angstrom": {"O67–Hf145": 3.21, "O125–Hf155": 3.05}}], "r²SCAN": [{"eV_higher": 0.1, "net_spin_moment_mu_B": 0, "new_bonds_angstrom": {"O108–Ga261": 1.97, "O183–Ga261": 1.96, "O207–Ga261": 2.0, "O238–Ga261": 1.98, "O244–Ga261": 1.94}, "broken_bonds_angstrom": {"O67–Hf145": 3.13, "O125–Hf155": 2.92}}]}}], "to_add_to_HSE06's_formation_energies_eV": {"with Hf from amorphous HfO₂ that is in equilibrium with the element O": -10.39}, "agreement_of_the_functionals": {"formation_energies_of_one_sign": "3 of 3"}, "run_times": ["r²SCAN relaxation in our DFT code, 6 runs (260 atoms): 164 to 674 s each on 16 vCPUs (AMD EPYC, Intel Xeon).", "search of the defect's forms with the learned potential PET-MAD, 2 runs (260 atoms): 451 to 549 s each on 16 vCPUs (AMD EPYC).", "r²SCAN single point with a search for lower states in our DFT code (260 atoms): 201 s on 32 vCPUs (AMD EPYC).", "r²SCAN rough single points on the proposed forms in our DFT code, 6 runs (260 atoms): 161 to 335 s each on 16 vCPUs (AMD EPYC, AMD EPYC 9755, Intel Xeon).", "r²SCAN relaxation in our DFT code, 10 runs (260 atoms): 14 to 40 s each on one H100.", "relaxations with a learned potential, and not DFT, 6 runs (260 atoms): 5 to 15 s each on one shared H100.", "r²SCAN single point with a search for lower states in our DFT code, 3 runs (260 atoms): 19 to 25 s each on one H100.", "HSE06 relaxation in our DFT code (260 atoms): 405 s on 32 vCPUs (AMD EPYC).", "HSE06 single point with a search for lower states in our DFT code (260 atoms): 1,134 s on 32 vCPUs (AMD EPYC).", "HSE06 relaxation in our DFT code, 8 runs (260 to 520 atoms): 23 to 133 s each on one H100.", "HSE06 single point with a search for lower states in our DFT code, 4 runs (260 atoms): 62 to 67 s each on one H100.", "HISS single point with a search for lower states in our DFT code, 3 runs (260 atoms): 85 to 95 s each on one H100.", "HISS single point with a search for lower states in our DFT code (260 atoms): 1,857 s on 32 vCPUs (Intel Xeon).", "TASK single point with a search for lower states in our DFT code, 3 runs (260 atoms): 19 to 23 s each on one H100.", "TASK single point with a search for lower states in our DFT code (260 atoms): 219 s on 32 vCPUs (AMD EPYC).", "HSE06 relaxation in our DFT code (520 atoms): 54 s on one H200."]}